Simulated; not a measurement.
{"formula": "CdSe", "space_group": "P6_3mc", "property": "a dopant's or impurity's charge states, levels and formation energy", "of": {"defect": "Te on Se's site"}, "series": ["Guests on Se's site in CdSe (P6_3mc)", "Te on Se's site in different crystals"], "results": {"r²SCAN+rVV10": {"method": {"name": "r²SCAN+rVV10 supercell at one k-point, searched from several starting structures in PBEsol, corrected for its size, and set against HSE06's band edges, with the energies of the states that are stable or nearly so from a larger supercell of 96 atoms at four k-points", "program": "VASP 6.6.1 for the supercells and the alignment of the band edges, and our DFT code for the host's permittivities, gap in HSE06 and competing phases, with our own scripts for the search, the relaxations and the size correction", "known_error": "As it's run here, against 16 measured levels of s and p elements on a site (12 in Si or Ge), this method was 0.09 eV off on average, or 7% of the gap (34% at worst), where guessing mid-gap is 31% off. That passed our mark. It gave no value for 2 more. The tests of the method as it's run here weren't blind: the calculation, and our rules for which values count, were refined after results on those cases had been seen, though nothing was fitted to them. Formation energies were checked only for 8 interstitial 3d metals in Si, and were 0.43 eV (16%) from measured ones on average, and mostly too low.", "formation_energies": "They are VASP's, all lowered by 0.01 eV, which is our DFT code's difference from it on single points at a charge of 0, each with its own elements. That is because VASP's PAW files here are lighter."}, "values": {"host_band_gap_in_HSE06_eV": 1.58, "stable_charges": [0], "transition_levels": [], "formation_energy_with_fermi_level_at_valence_band_top_eV": {"+2": 0.7, "0": 0.1}, "formation_energy_with_fermi_level_in_mid_gap_eV": 0.1, "growth_for_these_energies": {"favours_the_defect": "most", "chemical_potentials_from_elements_at_0_K_eV": {"Te": -1.03, "Se": -1.45}, "in_equilibrium_with": ["solid CdTe from the Materials Project"]}}, "bader_charges": {"method": "Bader's partition of r²SCAN+rVV10's density in our DFT code, on VASP's structures and spins, in units of e. They are usually much smaller than formal charges.", "by_the_cell's_charge": {"0": {"guest": -0.61, "atom_that_it_replaces": -0.82, "nearest_neighbours": [{"element": "Cd", "count": 4, "mean_charge": 0.76, "in_the_perfect_crystal": 0.82}]}}}, "second_code": {"method": "Our DFT code repeated the stable states in r²SCAN+rVV10 as single points on VASP's structures and spins, with its own PAW files and its own energies of the elements. It then searched each for a lower electronic state, with the spin free and the atoms held. The structures, the band edges, any change in a larger supercell and any hydrogen-like estimate are taken from the first calculation, so those aren't checked.", "formation_energy_from_the_elements_in_mid_gap": {"VASP_eV": 0.53, "dft_eV": 0.52, "difference_as_percent": -1.3}, "search_by_charge": {"0": "It found no state more than 0.05 eV lower."}}}, "HSE06": {"method": {"name": "HSE06 supercell at one k-point, with the atoms relaxed from where r²SCAN+rVV10 left them after a search in PBEsol, and corrected for its size, with r²SCAN+rVV10's changes of energy in a larger supercell of 96 atoms at four k-points", "program": "Our DFT code, after the semilocal runs in VASP 6.6.1, with our own scripts for the search, the relaxations and the size correction", "known_error": "As it's run here, against 18 measured levels of s and p elements on a site (13 in Si or Ge), this method was 0.08 eV off on average, or 9% of the gap (36% at worst), and mostly too high, where guessing mid-gap is 32% off. That passed our mark. The tests of the method as it's run here weren't blind: the calculation, and our rules for which values count, were refined after results on those cases had been seen, though nothing was fitted to them."}, "values": {"host_band_gap_eV": 1.58, "stable_charges": [0], "transition_levels": []}}, "DD-RSH-CAM": {"method": {"name": "DD-RSH-CAM supercell at one k-point, with the atoms relaxed from where r²SCAN+rVV10 left them after a search in PBEsol, and corrected for its size, with r²SCAN+rVV10's changes of energy in a larger supercell of 96 atoms at four k-points", "program": "Our DFT code, after the semilocal runs in VASP 6.6.1, with our own scripts for the search, the relaxations and the size correction", "known_error": "As it's run here, against 16 measured levels of s and p elements on a site (13 in Si or Ge), this method was 0.10 eV off on average, or 10% of the gap (42% at worst), and mostly too high, where guessing mid-gap is 31% off. That passed our mark. It gave no value for 2 more. The tests of the method as it's run here weren't blind: the calculation, and our rules for which values count, were refined after results on those cases had been seen, though nothing was fitted to them."}, "values": {"host_band_gap_eV": 2.1, "stable_charges": [2, 0], "further_charges_may_be_stable": true, "transition_levels": [{"charges": "+2/0", "above_valence_band_eV": 0.04, "below_conduction_band_eV": 2.07}]}}}, "agreement": "The functionals r²SCAN+rVV10, HSE06 and DD-RSH-CAM disagree on whether this defect can turn positive (a donor level): in r²SCAN+rVV10 and HSE06 it is stable at a charge of 0; in DD-RSH-CAM at +2 and 0. A level counts here however deep it is, and needn't dope the crystal. Further charges may be stable in DD-RSH-CAM. No level has a value in two of them. These results aren't independent: the hybrids start from r²SCAN+rVV10's structures and spins, or from each other's, and try no other charge, and r²SCAN+rVV10 takes HSE06's band edges.", "formation_energy_from_the_elements_in_mid_gap": {"about": "The guest comes from its element at 0 K, and any atom that it replaces returns to its own, so no compound limits their chemical potentials. The Fermi level is in the middle of HSE06's gap, and each method has its own lowest charge there. The elements have r²SCAN's structures and magnetic orders in each method, but for weak moments and moves worth under 0.05 eV, and any change that r²SCAN found in a larger supercell is added in each. Unless it's noted otherwise, the r²SCAN and rev-vdW-DF2 values are VASP's, shifted by our DFT code's difference from it on single points in r²SCAN. The HSE06 value comes from the same code and supercells as its levels, with no dispersion forces. The rev-vdW-DF2 value comes from single points in VASP on r²SCAN's structures and spins, at each charge within 0.5 eV of the lowest in r²SCAN. HSE06's and rev-vdW-DF2's formation energies haven't been checked against measurements.", "r²SCAN+rVV10": {"program": "VASP, shifted towards our DFT code", "charge": 0, "energy_eV": 0.52}, "HSE06": {"program": "our DFT code", "charge": 0, "energy_eV": 0.53, "by_charge_with_fermi_level_at_valence_band_top_eV": {"0": 0.53}}, "rev-vdW-DF2": {"program": "VASP, shifted towards our DFT code", "charge": 0, "energy_eV": 0.55}, "agreement": {"on_the_sign": "they agree", "spread_eV": 0.03, "spread_as_percent_of_the_mean_size": 6}}, "explaining_quantities": {"about": "These are for the first supercell, and the charges that came out stable, except those whose energy is only an estimate. Each functional relaxes from the last one's structure, and stops once it's predicted to gain under 8 meV more (16 in r²SCAN, after its first step), so distances may be a few hundredths of an Å off its own minimum, or still the last one's. One k-point can split bonds that should be equal, by as much as 6% for a soft centre in a narrow gap, and so a splitting of that size doesn't show a real distortion. A guest's move off its site may be false too. Orbitals are Kohn–Sham ones at the supercell's one k-point, which misses the band edges, and count from that functional's own valence-band top with no correction for the cell's charge, so they aren't transition levels. The nearest atoms needn't all be bonded.", "host_band_edges_on_r²SCAN+rVV10's_structure_with_the_mean_potentials_aligned": {"r²SCAN+rVV10": {"valence_band_top_eV": 0.0, "conduction_band_bottom_eV": 1.07}, "HSE06": {"valence_band_top_eV": -0.29, "conduction_band_bottom_eV": 1.3}}, "host_static_permittivity_in_r²SCAN_principal_values": [9.4, 9.4, 9.9], "r²SCAN+rVV10": {"moments_and_shares": "within VASP's atomic spheres", "nearest_atoms_of_the_replaced_atom_Å": {"Cd": [2.64, 2.64, 2.64, 2.65]}, "by_charge": {"0": {"no_atom_moved_in_this_functional": true, "nearest_atoms_Å": {"Cd": [2.77, 2.77, 2.78, 2.78]}, "guest_off_its_site_Å": 0.01, "largest_move_of_a_host_atom_Å": 0.14, "the_cell's_moment_μB": 0, "highest_filled_orbital": {"eV": -0.12, "percent_on_the_guest": 8}, "lowest_empty_orbital": {"eV": 2.19, "percent_on_the_guest": 2}}}}, "HSE06": {"moments_and_shares": "Hirshfeld's and Voronoi's, in our DFT code", "nearest_atoms_of_the_replaced_atom_Å": {"Cd": [2.64, 2.64, 2.64, 2.65]}, "by_charge": {"0": {"no_atom_moved_in_this_functional": true, "nearest_atoms_Å": {"Cd": [2.77, 2.77, 2.78, 2.78]}, "guest_off_its_site_Å": 0.01, "largest_move_of_a_host_atom_Å": 0.14, "the_cell's_moment_μB": 0, "highest_filled_orbital": {"eV": -0.14, "percent_on_the_guest": 9}, "lowest_empty_orbital": {"eV": 2.72, "percent_on_the_guest": 2}}}}, "DD-RSH-CAM": {"moments_and_shares": "Hirshfeld's and Voronoi's, in our DFT code", "nearest_atoms_of_the_replaced_atom_Å": {"Cd": [2.64, 2.64, 2.64, 2.65]}, "by_charge": {"+2": {"nearest_atoms_Å": {"Se": [2.6], "Cd": [2.87, 2.88, 2.93]}, "guest_off_its_site_Å": 0.78, "largest_move_of_a_host_atom_Å": 0.99, "the_cell's_moment_μB": 0, "highest_filled_orbital": {"eV": -0.27, "percent_on_the_guest": 3}, "lowest_empty_orbital": {"eV": 2.45, "percent_on_the_guest": 32}}, "0": {"no_atom_moved_in_this_functional": true, "nearest_atoms_Å": {"Cd": [2.77, 2.77, 2.78, 2.78]}, "guest_off_its_site_Å": 0.01, "largest_move_of_a_host_atom_Å": 0.14, "the_cell's_moment_μB": 0, "highest_filled_orbital": {"eV": -0.13, "percent_on_the_guest": 10}, "lowest_empty_orbital": {"eV": 3.25, "percent_on_the_guest": 2}}}}}, "structure": {"host": {"relaxed_in": "r²SCAN+rVV10", "relaxed_by": "our DFT code", "cell": {"a": 4.316, "c": 7.043}, "sites": [["Cd", "2b", "1/3", "2/3", 0], ["Se", "2b", "1/3", "2/3", 0.3757]], "starting_structure": "a measured one from the Crystallography Open Database"}, "defect_in_r²SCAN+rVV10": {"supercell_vectors_Å": [[8.633, 0.0, -7.043], [-4.316, 7.476, -7.043], [4.316, 7.476, 7.043]], "the_16_nearest_atoms_from_the_guest_by_charge_Å": {"0": [["Cd", -2.27, -1.3, 0.92], ["Cd", 2.26, -1.31, 0.93], ["Cd", -0.02, -0.01, -2.78], ["Cd", 0.01, 2.61, 0.94], ["Se", -2.17, 3.76, 0.02], ["Se", 2.17, -3.77, -0.01], ["Se", 2.18, 3.76, -0.01], ["Se", 4.35, 0.0, 0.02], ["Se", -4.35, 0.0, -0.01], ["Se", 2.16, -1.26, -3.56], ["Se", -0.01, 2.51, -3.56], ["Se", -2.18, -3.77, 0.02], ["Se", -0.01, 2.5, 3.56], ["Se", 2.16, -1.27, 3.56], ["Se", -2.19, -1.27, -3.56], ["Se", -2.19, -1.26, 3.56]]}}}, "notes": {"on all the methods": ["Charges from +2 to −2 were calculated, in a supercell of 48 atoms whose images lie 11.1 Å apart. There, at one mean-value k-point, away from Γ, VASP relaxed 26 defect structures with PBEsol, and then, with r²SCAN+rVV10, the best at each charge that the defect held. A relaxation stops, often at its first step in the second functional, once it is predicted to gain under 4 meV more in the first or 8 meV in the second (16 after its first step), and that gain is counted. One that runs out of steps may have up to 50 meV left. The size correction (after Kumagai and Oba) uses a static permittivity of 9.4 to 10.0 by axis. Of the structures in PBEsol, 4 began from random distortions, at a charge of 0. Where PBEsol left other forms near the best there, the lowest few were relaxed in r²SCAN+rVV10 too. Last, one in PBEsol began from the best structure of a nearby charge. That stage found no clearly lower state that is counted.", "An electron that might trap itself beside it wasn't sought.", "Only the nearest neighbours are listed, so longer bonds may be left out.", "Every value leaves out spin–orbit coupling, which in r²SCAN+rVV10 narrows the host's gap by 0.12 eV (11%).", "The host was relaxed with its symmetry kept. On a coarser k-mesh that both codes took, VASP's gap with the supercell's PAW files differs from our DFT code's in HSE06 by −0.005 eV (−0.3%), and in DD-RSH-CAM by +0.011 eV (+0.5%).", "DD-RSH-CAM's share of exact exchange comes from the electronic permittivity in r²SCAN, and wasn't made self-consistent. Fitted to the screening in the random-phase approximation on r²SCAN's bands, its inverse range is 1.19 Å⁻¹.", "The search can still miss a lower structure. In 91 settled defects of a random sample, twelve further random starting structures at each charge that they held lowered the least energy at some Fermi level by over 0.1 eV in 11, in r²SCAN's first supercell. The median of those falls was 0.4 eV (17% of the gap), and the largest 1.9 eV. Counting unstable charges too, 27 of 424 states fell by over 0.1 eV. This record's values include no such further random structures.", "To scale any error here, 0.1 eV is 6.3% of this crystal's gap in HSE06. The tests and other runs of ours that the methods' notes cite mostly used earlier builds of the programs."], "on r²SCAN+rVV10": ["Aligned by the mean electrostatic potential, HSE06's valence-band top lies 0.29 eV below r²SCAN+rVV10's, and its conduction-band bottom 0.22 eV above r²SCAN+rVV10's, whose gap is 1.07 eV with the supercell's settings. Unless it is said below, a deep level stays put while those edges move, so its depth changes by that edge's shift.", "With r²SCAN+rVV10, VASP also relaxed the states that are stable or nearly so in a larger supercell, of 96 atoms whose images lie 14.1 Å apart, and corrected them likewise. That changed their energies by 0.00 eV at 0. In that cell they and the perfect crystal were last relaxed with four k-points in place of one, which by itself changed their energies by up to 0.01 eV. The results include those changes, while the structures are the first cell's. Any other charge takes the change of the nearest one that was repeated. Counting from the valence-band top, the first cell alone gave no level in the gap.", "The defect is neutral at every Fermi level, with no level in the gap. No positive state was found to be stable in the gap (though the crossing (+2/0) lies only 0.30 eV inside the valence band).", "At a charge of 0, it has 4 Cd at 2.77 Å, where Se had 4 Cd at 2.64 Å.", "At a charge of +2 it or the atoms near it can rearrange, but the best such structure that was found misses being stable by 0.60 eV where it comes nearest: it has 1 Se at 2.65 Å and 3 Cd at 2.87 to 2.92 Å, where Se had 4 Cd at 2.64 Å (of which 1 Cd is now 3.74 Å away), and lies 0.7 Å off the site, and one Se atom has moved 1.0 Å towards the defect's site.", "The chemical potentials rest on energies at 0 K in r²SCAN+rVV10, by our DFT code, of the elements, the host and any competing phases, each relaxed within its symmetry and searched for lower magnetic states in small cells. Those phases were picked from lists of known and predicted crystals by earlier calculations and learned potentials' estimates, so one may have been missed. Unmeasured cells that seem to be only the host with a little of the guest weren't counted.", "The formation energy depends only on the difference between the two chemical potentials, and other pairs may give the same."], "on HSE06": ["Our DFT code then relaxed the perfect cell and two of the defect's structures in HSE06, on the same lattice but without dispersion forces. The perfect cell's atoms hardly moved. The valence-band top and the gap of 1.58 eV are HSE06's by our DFT code for the crystal's own cell, whose atoms were relaxed likewise, but on a k-mesh and with its symmetry kept. That hardly changed the gap.", "At each structure's end our DFT code searched for a lower electronic state, with the net spin free. The atoms were held in that search, so it can miss a state that is lower only once they have moved. For the states that count it found none more than 0.03 eV lower.", "With r²SCAN+rVV10, VASP also relaxed the states that are stable or nearly so in a larger supercell, of 96 atoms whose images lie 14.1 Å apart, and corrected them likewise. That changed their energies by 0.00 eV at 0. In that cell they and the perfect crystal were last relaxed with four k-points in place of one, which by itself changed their energies by up to 0.01 eV. HSE06 wasn't run in that cell, and its energies at those charges are given the same changes. Any other charge takes the change of the nearest one that was repeated.", "The defect is neutral at every Fermi level, with no level found in the gap. No positive state was found to be stable in the gap (though the crossing (+2/0) lies only 0.20 eV inside the valence band). No negative state was found to be stable in the gap.", "Counting from the valence-band top, the study from r²SCAN+rVV10's energies, in the same gap, has no level in the gap.", "At a charge of 0, it has 4 Cd at 2.77 Å, where Se had 4 Cd at 2.64 Å.", "At a charge of +2 it can rearrange, but the best such structure that was found misses being stable by 0.40 eV where it comes nearest: it has 1 Se at 2.57 Å and 3 Cd at 2.85 to 2.93 Å, where Se had 4 Cd at 2.64 Å (of which 1 Cd is now 3.84 Å away), and lies 0.8 Å off the site, and one Se atom has moved 1.0 Å towards the defect's site.", "The defect's own relaxation in HSE06 gained 0.02 eV at +2 and 0.00 eV at 0."], "on DD-RSH-CAM": ["Our DFT code then relaxed the perfect cell and two of the defect's structures in DD-RSH-CAM, on the same lattice but without dispersion forces. The perfect cell's atoms hardly moved. The valence-band top and the gap of 2.10 eV are DD-RSH-CAM's by our DFT code for the crystal's own cell, whose atoms were relaxed likewise, but on a k-mesh and with its symmetry kept. That hardly changed the gap. DD-RSH-CAM's share of exact exchange falls from 100% at short range to 16% at long range, which is the inverse of the crystal's electronic permittivity, and is half way between at 0.4 Å.", "At each structure's end our DFT code searched for a lower electronic state, with the net spin free. The atoms were held in that search, so it can miss a state that is lower only once they have moved. For the states that count it found none more than 0.03 eV lower.", "With r²SCAN+rVV10, VASP also relaxed the states that are stable or nearly so in a larger supercell, of 96 atoms whose images lie 14.1 Å apart, and corrected them likewise. That changed their energies by 0.00 eV at 0. In that cell they and the perfect crystal were last relaxed with four k-points in place of one, which by itself changed their energies by up to 0.01 eV. DD-RSH-CAM wasn't run in that cell, and its energies at those charges are given the same changes. Any other charge takes the change of the nearest one that was repeated.", "As the Fermi level rises through the gap, the defect's charge goes from +2 to 0. (+2/0) lies 0.04 eV above the valence-band top and 2.07 eV below the conduction-band bottom. It takes more than one electron at once, and there the charge +1 lies at most 0.04 eV higher (which is what a free hole adds to the charge of 0), so the size of any negative U isn't known. No negative state was found to be stable in the gap.", "Counting from the valence-band top, the study from r²SCAN+rVV10's energies, in HSE06's gap of 1.6 eV, has no level in the gap.", "At a charge of 0, it has 4 Cd at 2.77 Å, where Se had 4 Cd at 2.64 Å. At a charge of +2, it has 1 Se at 2.60 Å and 3 Cd at 2.87 to 2.93 Å, where Se had 4 Cd at 2.64 Å (of which 1 Cd is now 3.80 Å away), and lies 0.8 Å off the site, and one Se atom has moved 1.0 Å towards the defect's site.", "The defect's own relaxation in DD-RSH-CAM gained 0.02 eV at +2 and 0.00 eV at 0.", "That near the valence-band top, and at so high a charge, (+2/0) may not lie in the gap at all, given the error of the correction for the cell's size."]}, "run_times": ["HSE06 single point, with a search for lower states, in our DFT code (48 atoms): 189 s on 8 vCPUs (AMD EPYC).", "HSE06 relaxation, with a search for lower states, in our DFT code, 3 runs (48 atoms): 92 to 546 s each on 8 vCPUs (AMD EPYC, Intel Xeon).", "HSE06 band edges of the host in our DFT code (4 atoms): 6 s on 16 vCPUs (AMD EPYC).", "HSE06 relaxation of the host's own cell in our DFT code (4 atoms): 55 s on 8 vCPUs (Intel Xeon).", "DD-RSH-CAM single point, with a search for lower states, in our DFT code (48 atoms): 236 s on 8 vCPUs (AMD EPYC).", "DD-RSH-CAM relaxation, with a search for lower states, in our DFT code, 3 runs (48 atoms): 107 to 1,172 s each on 8 vCPUs (AMD EPYC, Intel Xeon).", "DD-RSH-CAM band edges of the host in our DFT code (4 atoms): 9 s on 16 vCPUs (AMD EPYC).", "DD-RSH-CAM relaxation of the host's own cell in our DFT code (4 atoms): 51 s on 8 vCPUs (Intel Xeon).", "HSE06 single point of a reference in our DFT code, 2 runs (3 atoms): 17 to 22 s each on 8 vCPUs (AMD EPYC).", "r²SCAN+rVV10 single point, with a search for lower states, in our DFT code, 2 runs (48 atoms): 43 to 143 s each on 8 vCPUs (AMD EPYC, Intel Xeon).", "r²SCAN+rVV10 single point of a reference in our DFT code, 2 runs (3 atoms): 3 to 18 s each on 8 vCPUs (AMD EPYC, Intel Xeon)."]}